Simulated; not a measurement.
{"step": "CH3NHCCH* → CH3NCCH* + H*", "face": "θ-CuAl₂(101)", "about": "Part of a network of reactions for the thermal atomic layer deposition of CuAl2 on itself. The slab was cut from the crystal at rev-vdW-DF2's lattice (a = 6.044, c = 4.870 Å), and is 6.3 Å thick, with its lowest 42% of atoms held and Al and Cu outermost. In rev-vdW-DF2 its surface energy is 20% above that of the lowest face that was tried, (001), at chemical potentials midway between those of the film's equilibria with its two neighbouring solids. In rev-vdW-DF2's tests of this slab with Cl, CO and an adatom, a finer k-mesh than the energies' moved an energy of adsorption by up to 0.03 eV (2.5%), a wider cell (where the site was the same) by 0.01 eV (1.1%), and more held layers by 0.11 eV (10.4%), where the percentages are of those energies' mean size. By rev-vdW-DF2's static energies this ending would take up more Al even at the film's Al-poor limit, so a lone fragment here binds to a face that would probably be partly covered. The film is taken to be this form of the crystal, though it may grow in another, or be amorphous.", "method": "Plane-wave PAW DFT in our DFT code. rev-vdW-DF2 made the structures and vibrations, from starts that learned potentials proposed, and r²SCAN+rVV10, optB88-vdW and RPBE are single points on those structures. optB88-vdW is close kin to rev-vdW-DF2, so their agreement shows little, and RPBE has no dispersion, so it binds large fragments too weakly. A star marks what is adsorbed. Each fragment is alone in its cell on a clean face, where a film that grows is crowded and rough. Energies are electronic, with no zero-point energy unless they say so. The slab is Al48Cu24, with its lowest 30 atoms held, in a cell of 1.41 nm² by 25 Å, with a dipole correction. Its k-mesh is 2×2 shifted for structures and 3×3 shifted for energies, which are extrapolated from a Gaussian smearing of 0.2 eV. Each energy had a search for lower electronic states. rev-vdW-DF2's also tested for a magnet, and the other methods have spin only where it found one. Wavenumbers are with the slab held still, so by the reduced mass the stretch of a bond to one of its atoms is too low, by up to about half where that atom is much the lighter. Reactants and products are each at their lowest found, and apart, from runs that aren't among those timed here. Free molecules and solids were relaxed in rev-vdW-DF2 too, in cells and meshes of their own, and each method has one cutoff for them and the slab. Atoms count as bonded within 1.22 times the sum of their covalent radii plus 0.1 Å, and hollows of different stacking aren't told apart.", "search": "The learned potential PET-MAD began 18 scans and 40 guesses with the bonds half made, and refined the lowest, which it also tried at 24 other places. Another learned potential climbed from 32 copies of the lowest tops. DFT tried 2 of the lowest paths, and a lower one may exist. Moves between sites and conformers are taken to be faster than the step. One calculator jumped between all these structures, which is the likely cause of any warning on its trajectory's energy.", "known_errors": ["Against 15 barriers of small molecules on Ru, Rh, Ir and NiAl, derived from measurements (three are those of functionals that match molecular beams, one of them RPBE), the mean absolute error was 0.41 eV (46% of the mean size) in rev-vdW-DF2, 0.50 (55%) in r²SCAN+rVV10, 0.35 (39%) in optB88-vdW and 0.16 (18%) in RPBE. On average rev-vdW-DF2 put the 7 from the gas 0.56 eV (77%) too low, the 5 splittings on the surface 0.29 eV (31%) too low and the 3 recombinations 0.28 eV (22%) too high. In rev-vdW-DF2, 29 differences between them of over 0.2 eV (0.87 on average) were 58% off, and 86% had the right sign. So rev-vdW-DF2 missed our pass mark (0.2 eV and 25%, with differences under 50% off and 85% right in sign). RPBE met it. Trends between faces are barely tested. No measured case had a halogen, a precursor or a large ligand, or was on Mo or a silicide.", "A random 162 steps were searched again on PET-MAD alone, about three times as hard and from another seed. In rev-vdW-DF2 its top was over 0.1 eV lower (about 14% of a typical barrier) in 24, and that much higher in 11. Only 10 of the lower ones were converged saddles that lead to the products, and those were at most 0.5 eV lower.", "As a test of the program alone, VASP made r²SCAN+rVV10 single points on the same structures for 1099 steps of smaller fragments without spin. Its barriers differed from our DFT code's by a mean 0.004 eV (0.6% of their mean size), and by at most 0.03."], "outcome": "The top is a saddle that was converged on DFT's forces, with a negative curvature along its mode. DFT relaxations from its two sides gave the structures before and after it. Those could stop at 0.05 eV/Å, so either may be a shelf and no true minimum.", "top_above_the_reactants_eV": {"rev-vdW-DF2": 1.33, "r²SCAN+rVV10": 1.37, "optB88-vdW": 1.4, "RPBE": 1.58, "range": "0.25 eV, 18% of their mean size (0.07 eV without RPBE)"}, "top_above_the_free_molecule_eV": {"rev-vdW-DF2": -1.32, "r²SCAN+rVV10": -1.52, "optB88-vdW": -1.28, "RPBE": -0.28, "range": "1.24 eV, 113% of their mean size (0.24 eV without RPBE)", "signs": "agree"}, "reaction_energy_eV": {"rev-vdW-DF2": 0.17, "r²SCAN+rVV10": -0.04, "optB88-vdW": 0.21, "RPBE": 0.59, "range": "0.63 eV, 250% of their mean size (0.25 eV without RPBE)", "signs": "differ"}, "rates": {"about": "By transition-state theory, at kT/h over the highest in free energy of the top and the two sides, with no tunnelling, diffusion or count of equivalent paths. Where two fragments meet, a constant is per site, and is to be multiplied by both coverages. The adsorbate's atoms vibrate harmonically on a rigid slab, with imaginary modes and those under 50 cm⁻¹ raised to that, which understates the entropy of what is loosely bound.", "°C": [200, 300, 400], "forward": {"rev-vdW-DF2_zero_point_change_to_the_top_eV": -0.23, "rev-vdW-DF2_prefactor_over_the_top_at_300_°C_per_s": "2.2e+12", "log10_rate_constant_per_s": {"rev-vdW-DF2": [0.6, 2.7, 4.2], "r²SCAN+rVV10": [0.2, 2.4, 3.9], "optB88-vdW": [-0.1, 2.1, 3.7], "RPBE": [-2.1, 0.5, 2.3], "range": [2.7, 2.2, 1.9], "range_without_RPBE": [0.7, 0.6, 0.5]}}, "backward": {"rev-vdW-DF2_zero_point_change_to_the_top_eV": -0.06, "rev-vdW-DF2_prefactor_over_the_top_at_300_°C_per_s": "1.3e+13", "log10_rate_constant_per_s": {"rev-vdW-DF2": [1.4, 3.5, 5.0], "r²SCAN+rVV10": [-1.3, 1.3, 3.1], "optB88-vdW": [1.0, 3.2, 4.7], "RPBE": [3.1, 4.9, 6.1], "range": [4.4, 3.6, 3.0], "range_without_RPBE": [2.7, 2.2, 1.9]}}, "from_the_gas": {"about": "Of an ideal gas that is trapped at every collision, and then either leaves or takes this step, on 15 sites a nm².", "collisions_per_site_and_s_at_10_Pa": [11000.0, 9900.0, 9100.0], "log10_chance_per_collision": {"rev-vdW-DF2": [0.0, 0.0, 0.0], "r²SCAN+rVV10": [0.0, 0.0, 0.0], "optB88-vdW": [0.0, 0.0, 0.0], "RPBE": [-1.7, -2.4, -2.9], "range": [1.7, 2.4, 2.9], "range_without_RPBE": [0.0, 0.0, 0.0]}}}, "in_rev-vdW-DF2": {"apart": {"CH3NHCCH*": "C to 1 Al and 1 Cu; C to 1 Al", "CH3NCCH*": "C to 2 Al and 1 Cu; C to 2 Al; N to 1 Al and 1 Cu", "H*": "H to 1 Al and 1 Cu"}, "along_the_path": {"before": {"eV_against_the_top_on_the_structures_mesh": -1.02, "parting_N4–H5_Å": 1.03, "bonded": "C to 1 Al and 1 Cu (×2); N to 1 Al"}, "top": {"eV_against_the_top_on_the_structures_mesh": 0.0, "parting_N4–H5_Å": 1.58, "bonded": "C to 1 Al and 1 Cu (×2); N to 1 Al; H to 1 Cu"}, "after": {"eV_against_the_top_on_the_structures_mesh": -1.04, "parting_N4–H5_Å": 3.9, "bonded": "C to 1 Al and 1 Cu (×2); N to 1 Al; H to 1 Al and 1 Cu"}}, "at_the_top": {"bonds_to_the_slab_Å": {"C1–Al(s)": [2.03], "C1–Cu(s)": [2.12], "C3–Al(s)": [2.0], "C3–Cu(s)": [2.13], "N4–Al(s)": [1.97], "H5–Cu(s)": [1.77]}, "own_bonds_Å": {"C1–H2": 1.1, "C1–C3": 1.4, "C3–N4": 1.43, "N4–C6": 1.47, "C6–H7": 1.1, "C6–H8": 1.1, "C6–H9": 1.1}, "bader_charge_e": -1.95, "bader_charges_e": {"C1": -0.76, "H2": 0.03, "C3": -0.35, "N4": -1.25, "H5": 0.02, "C6": 0.32, "H7": 0.02, "H8": 0.02, "H9": 0.01}, "work_function_eV": {"clean": 4.6, "with_it": 4.21}, "d_band_centre_of_the_bonded_atoms_when_clean_eV": -3.3, "largest_move_of_a_slab_atom_Å": 0.81, "wavenumbers_cm-1": "1088i 106 159 167 253 273 309 365 460 499 675 773 809 837 874 1068 1098 1116 1147 1331 1394 1430 1441 2919 2962 2977 3015", "structure_Å": "C1 0.00 0.00 1.24; H2 -0.49 -0.24 2.20; C3 0.04 1.31 0.77; N4 -0.54 2.50 1.30; H5 0.51 3.53 0.73; C6 -0.66 2.64 2.76; H7 0.33 2.50 3.23; H8 -1.03 3.65 2.99; H9 -1.36 1.90 3.18; Cu(s) -1.30 0.17 -0.43; Al(s) 0.66 -1.48 0.03; Al(s) 1.03 1.87 -0.88; Al(s) -1.95 3.00 0.01; Cu(s) 1.85 4.17 -0.23"}}, "notes": ["No barrier was sought between the gas and its adsorbed state."], "notes_on_the_results": {"doubts": ["The top moves an atom of the slab by 0.81 Å, so it doesn't simply lie on the face as that was cut."]}, "run_times": ["a search for a fragment's poses with the learned potential PET-MAD (81 atoms): 488 s on 16 vCPUs (Intel Xeon).", "a search for a step's saddles with the learned potential PET-MAD (81 atoms): 698 s on 16 vCPUs (AMD EPYC).", "rev-vdW-DF2 search for a saddle and its ends in our DFT code, with the learned potential PET-MAD choosing the steps (81 atoms): 672 s on 16 vCPUs (AMD EPYC).", "rev-vdW-DF2 relaxation of a slab in our DFT code (72 atoms): 53 s on 16 vCPUs (Intel Xeon).", "rev-vdW-DF2 single point on a slab in our DFT code, with a search for lower electronic states, 3 runs (72 to 81 atoms): 18 to 295 s each on 16 vCPUs (AMD EPYC, Intel Xeon).", "r²SCAN+rVV10 single point on a slab in our DFT code, with a search for lower electronic states, 2 runs (72 to 81 atoms): 255 to 322 s each on 16 vCPUs (Intel Xeon).", "optB88-vdW single point on a slab in our DFT code, with a search for lower electronic states, 2 runs (72 to 81 atoms): 32 to 147 s each on 16 vCPUs (Intel Xeon).", "RPBE single point on a slab in our DFT code, with a search for lower electronic states, 2 runs (72 to 81 atoms): 27 to 73 s each on 16 vCPUs (AMD EPYC, Intel Xeon).", "searches for saddles and their ends with a learned potential, and not DFT (81 atoms): 17 s on one shared H100.", "rev-vdW-DF2 force constants of an adsorbate by finite differences in our DFT code, 2 runs (81 atoms): 564 to 628 s each on 16 vCPUs (Intel Xeon)."]}